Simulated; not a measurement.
{"fragment": "SiF", "formula": "SiF", "face": "Pt(111)", "about": "Part of a network of reactions for the thermal atomic layer deposition of Pt on itself. The slab was cut from the crystal at rev-vdW-DF2's lattice (a = 3.954 Å), and is 6.8 Å thick, with its lowest 50% of atoms held. In rev-vdW-DF2's tests of this slab with Cl, CO and an adatom, a finer k-mesh than the energies' moved an energy of adsorption by up to 0.02 eV (1.5%), a wider cell (where the site was the same) by 0.03 eV (1.7%), and more held layers by 0.04 eV (2.7%), where the percentages are of those energies' mean size.", "method": "Plane-wave PAW DFT. rev-vdW-DF2 made the structures and vibrations, from starts that learned potentials proposed, and r²SCAN+rVV10, optB88-vdW and RPBE are single points on those structures. optB88-vdW is close kin to rev-vdW-DF2, so their agreement shows little, and RPBE has no dispersion, so it binds large fragments too weakly. A star marks what is adsorbed. Each fragment is alone in its cell on a clean face, where a film that grows is crowded and rough. Energies are electronic, with no zero-point energy unless they say so. The slab is Pt76, with its lowest 38 atoms held, in a cell of 1.29 nm² by 22.5 Å, with a dipole correction. Its k-mesh is 2×2 shifted for structures and 3×3 shifted for energies, which are extrapolated from a Gaussian smearing of 0.2 eV. Each energy had a search for lower electronic states. rev-vdW-DF2's also tested for a magnet, and the other methods have spin only where it found one. Free molecules and solids were relaxed in rev-vdW-DF2 too, in cells and meshes of their own, and each method has one cutoff for them and the slab. Atoms count as bonded within 1.22 times the sum of their covalent radii plus 0.1 Å, and hollows of different stacking aren't told apart. Wavenumbers are with the slab held still, so by the reduced mass the stretch of a bond to one of its atoms is too low, by up to about half where that atom is much the lighter.", "search": "The learned potential PET-MAD relaxed 40 starts, which were made by docking it at random sites. It then tried 16 changes to the lowest. Another learned potential relaxed 48 more starts. DFT relaxed 2 of the proposed structures.", "known_errors": ["Against 9 binding energies of H, O and small molecules on Ru, Rh and Ir, derived from measurements, the mean absolute error was 0.33 eV (29% of the mean size) in rev-vdW-DF2, 0.49 (43%) in r²SCAN+rVV10, 0.33 (29%) in optB88-vdW and 0.29 (25%) in RPBE. In rev-vdW-DF2, all of them were too strong. RPBE's error is mostly that of NH₃ and two alkanes, which it binds too weakly or not at all. In rev-vdW-DF2, 7 differences between them of over 0.2 eV (0.61 on average) were 25% off, and 100% had the right sign. So rev-vdW-DF2 missed our pass mark (0.2 eV and 25%, with differences under 50% off and 85% right in sign). Trends between faces are barely tested. No measured case had a halogen, a precursor or a large ligand, or was on Mo or a compound.", "A random 75 early fragments were searched again, about three times as hard and from another seed. In rev-vdW-DF2 that found a state over 0.1 eV lower (3% of a mean formation energy) in 6 of them, by at most 0.8 eV. The larger ones among them had had about 50 to 65 starts on PET-MAD, where later ones have 112."], "formation_energy_eV": {"reaction": "HF(g) + SiH4(g) → SiF* + 2.5 H2(g)", "rev-vdW-DF2": -3.53, "r²SCAN+rVV10": -3.87, "optB88-vdW": -3.47, "RPBE": -2.96, "range": "0.91 eV, 26% of their mean size (0.40 eV without RPBE)", "signs": "agree"}, "in_rev-vdW-DF2": {"bonded": "Si to 3 Pt", "bonds_to_the_slab_Å": {"Si2–Pt(s)": [2.29, 2.29, 2.29]}, "own_bonds_Å": {"F1–Si2": 1.59}, "bader_charge_e": 1.35, "bader_charges_e": {"F1": -0.84, "Si2": 2.19}, "work_function_eV": {"clean": 5.95, "with_it": 5.95}, "d_band_centre_of_the_bonded_atoms_when_clean_eV": -2.18, "largest_move_of_a_slab_atom_Å": 0.14, "wavenumbers_cm-1": "111 112 276 277 295 910", "structure_Å": "F1 0.00 0.00 3.19; Si2 0.00 0.00 1.60; Pt(s) -1.71 -0.20 0.09; Pt(s) 1.02 -1.39 0.09; Pt(s) 0.68 1.58 0.09"}, "run_times": ["a search for a fragment's poses with the learned potential PET-MAD (78 atoms): 103 s on 16 vCPUs (AMD EPYC).", "relaxations with a learned potential, and not DFT (78 atoms): 8 s on one shared H100.", "rev-vdW-DF2 relaxation of a slab, 3 runs (76 to 78 atoms): 58 to 85 s each on 16 vCPUs (AMD EPYC, Intel Xeon).", "rev-vdW-DF2 single point on a slab, with a search for lower electronic states, 3 runs (76 to 78 atoms): 46 to 1,189 s each on 16 vCPUs (AMD EPYC, Intel Xeon).", "r²SCAN+rVV10 single point on a slab, with a search for lower electronic states, 2 runs (76 to 78 atoms): 208 to 210 s each on 16 vCPUs (AMD EPYC).", "optB88-vdW single point on a slab, with a search for lower electronic states, 2 runs (76 to 78 atoms): 71 to 103 s each on 16 vCPUs (AMD EPYC, Intel Xeon).", "RPBE single point on a slab, with a search for lower electronic states, 2 runs (76 to 78 atoms): 61 to 78 s each on 16 vCPUs (AMD EPYC).", "rev-vdW-DF2 force constants of an adsorbate by finite differences in the DFT code (78 atoms): 267 s on 16 vCPUs (AMD EPYC)."]}